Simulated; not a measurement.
{"formula": "Sr4SeS3", "space_group": "Pm-3m", "property": "relaxed structure and formation energy", "method": {"name": "r²SCAN+rVV10", "program": "dft"}, "notes": ["A learned potential took the relaxation's first steps, and DFT finished it. No distortion of lower symmetry was looked for, except any that an order of spins or orbitals brings, so the crystal may be unstable against one.", "The hull is built from a list of measured and predicted phases of these elements, in the same method. Most of those were relaxed by a learned potential and then loosely by DFT, which in a few left the potential's cell as it was.", "A label such as Sr1 counts that element's sites, in the structure's order.", "The formation energy is relative to fcc Sr (ferromagnetic in r²SCAN+rVV10, unlike the real metal; the moments lower that metal by about 8 meV per Sr atom), trigonal Se and orthorhombic S₈.", "The gap in r²SCAN+rVV10 is typically 20 to 30% too narrow, by our tests."], "structure": {"cell": {"a": 6.076}, "sites": [["Sr", "1a", 0, 0, 0], ["Sr", "3c", 0, 0.5, 0.5], ["Se", "1b", 0.5, 0.5, 0.5], ["S", "3d", 0.5, 0, 0]], "relaxed_in": "r²SCAN+rVV10", "before_relaxation": {"source": "a calculated one from the Alexandria database", "space_group": "Pm-3m", "cell": {"a": 6.128}, "sites": [["Sr", "1a", 0, 0, 0], ["Sr", "3c", 0, 0.5, 0.5], ["Se", "1b", 0.5, 0.5, 0.5], ["S", "3d", 0.5, 0, 0]]}}, "values": {"formation_energy_eV_per_atom": -2.453, "energy_above_hull_meV_per_atom": 11, "cohesive_energy_eV_per_atom": 4.92, "band_gap_eV": 2.77, "gap_is_direct": true, "least_direct_gap_eV": 2.77, "density_g_per_cm3": 3.89, "volume_Å3_per_atom": 28.04, "magnetic_order": "none", "dimensions_of_bonding": 3, "is_polar": false, "nearest_neighbours_Å": {"Sr–S": 3.04, "Sr–Se": 3.04}, "neighbours": {"Sr1": "6 S at 3.04 Å [SrS₆ octahedron]", "Sr2": "2 Se at 3.04 Å and 4 S at 3.04 Å [SrSe₂S₄ octahedron]", "Se": "6 Sr at 3.04 Å", "S": "6 Sr at 3.04 Å"}, "lowest_mixture_of_other_formulas": [{"formula": "SrS", "space_group": "Fm-3m", "share_of_atoms": 0.75, "formation_energy_eV_per_atom": -2.489, "structure_is_from": "the Materials Project"}, {"formula": "SrSe", "space_group": "Fm-3m", "share_of_atoms": 0.25, "formation_energy_eV_per_atom": -2.388, "structure_is_from": "the Materials Project"}], "energy_above_that_mixture_meV_per_atom": 11}, "notes_on_the_results": {"notes": ["Through its 6 S, Sr1 shares edges with 12 Sr, and corners with 6 Sr (Sr–S–Sr 180°). Through its 2 Se and 4 S, Sr2 shares edges with 12 Sr, and corners with 6 Sr (Sr–Se/S–Sr 180°).", "Another structure of this formula, one from the Materials Project in space group C2/m, lies 6 meV per atom below the crystal. That structure has a formation energy of −2.458 eV per atom and 28.0 Å³ per atom, and is listed with 8 atoms in its primitive cell. On its own mesh of k-points, that structure's gap is 2.7 eV in r²SCAN+rVV10.", "No moments survive from a start with parallel spins.", "The band gap is direct, at Γ."], "on_the_method": {"known_error": "On compounds with a large volume per atom in our tests, it missed measured formation enthalpies by 0.06 eV per atom and volumes by 1.7% on average. Its competing phases and elements may have used any of our builds. Put on one zero, their energies agreed within 0.13 meV per atom in nine of ten, but about one magnetic run in fifty ended in another state."}}, "run_times": {"relaxation_and_ground_state": ["The learned potential PET-MAD, first guess at the structure, which DFT may not use (8 atoms): 13 s on 4 vCPUs (AMD EPYC).", "r²SCAN+rVV10 single point, 2 runs (8 atoms): 11 s (54 k-points, spin-polarised) and 11 s (256 k-points) on 4 vCPUs (Intel Xeon).", "r²SCAN+rVV10 relaxation (8 atoms, 54 k-points, 4 steps): 11 s on 4 vCPUs (Intel Xeon).", "r²SCAN+rVV10 single point with band energies, 2 runs (8 atoms, 54 k-points): 8 s (bands at 2 k-points) and 13 s (bands at 19 k-points) on 4 vCPUs (Intel Xeon).", "Together these used 4.5 vCPU-minutes."]}}